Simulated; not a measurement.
{"formula": "Ti2Rh2SbAs", "space_group": "Pm", "property": "point defect", "of": {"defect": "C on As's site", "site": ["As", "1a", 0.2455, 0, 0.2447]}, "method": {"name": "HSE06 supercell at one k-point, with the atoms held where r²SCAN left them after a search in PBEsol, and corrected for its size", "program": "VASP 6.6.1, with our DFT code for the band gap and the permittivities, and pydefect 0.10.1 for the correction"}, "notes": ["Only the nearest neighbours are listed, so longer bonds may be left out."], "caution": "Some of these results are doubtful; see the notes after them.", "structure": {"cell": {"a": 10.365, "b": 4.228, "c": 10.377, "beta": 109.5}, "sites": [["Ti", "1a", 0, 0, 0], ["Ti", "1a", 0.242, 0, 0.7521], ["Ti", "1a", 0.4932, 0, 0.4865], ["Ti", "1a", 0.7484, 0, 0.2462], ["Ti", "1b", 0.1203, 0.5, 0.363], ["Ti", "1b", 0.3678, 0.5, 0.1224], ["Ti", "1b", 0.6268, 0.5, 0.8768], ["Ti", "1b", 0.8684, 0.5, 0.6208], ["Rh", "1a", 0.2417, 0, 0.9986], ["Rh", "1a", 0.4967, 0, 0.7472], ["Rh", "1a", 0.7386, 0, 0.4892], ["Rh", "1a", 0.9984, 0, 0.2416], ["Rh", "1b", 0.1186, 0.5, 0.6287], ["Rh", "1b", 0.3684, 0.5, 0.3623], ["Rh", "1b", 0.6286, 0.5, 0.1279], ["Rh", "1b", 0.8779, 0.5, 0.8781], ["Sb", "1a", 0.4963, 0, 0.9988], ["Sb", "1a", 0.7474, 0, 0.7461], ["Sb", "1a", 0.9955, 0, 0.4949], ["Sb", "1b", 0.3691, 0.5, 0.6189], ["As", "1a", 0.2455, 0, 0.2447], ["As", "1b", 0.1212, 0.5, 0.8745], ["As", "1b", 0.6196, 0.5, 0.3692], ["As", "1b", 0.8733, 0.5, 0.1222]], "relaxed_in": "r²SCAN", "starting_structure": "a calculated one from the Open Quantum Materials Database"}, "values": {"host_band_gap_eV": 1.5, "stable_charges": [1, 0, -1], "transition_levels": [{"charges": "+1/0", "above_valence_band_eV": 0.17, "below_conduction_band_eV": 1.32}, {"charges": "0/-1", "above_valence_band_eV": 0.23, "below_conduction_band_eV": 1.26}]}, "ground_state": {"method": "r²SCAN", "program": "our DFT code", "energy_above_hull_meV_per_atom": 18, "magnetic_order": "none"}, "notes_on_the_results": {"notes": ["Charges from +1 to −1 were calculated, in a supercell of 72 atoms whose images lie 10.4 Å apart. There, at one mean-value k-point, away from Γ, VASP relaxed eleven defect structures with PBEsol, and then, with r²SCAN, the best at each charge that the defect held. A relaxation stops, often at its first step in the second functional, once it is predicted to gain under 4 meV more in the first or 8 meV in the second, and that gain is counted. One that runs out of steps may have up to 50 meV left. The size correction (after Kumagai and Oba) uses a static permittivity of 25 to 26 by axis. Of three sites it is on the one that is lowest at a charge of −1, by 0.16 and 0.18 eV in PBEsol. Its other charges were started only there, and on another site its levels may differ. Of the four sites that As has, only three were calculated.", "VASP then ran HSE06 on three of the defect's structures and on the perfect cell, with the atoms held. Those are the states that were stable in r²SCAN or might become so, and the hybrid hasn't tested any other charge. The valence-band top is the perfect cell's highest level, moved by r²SCAN's step from its k-point to the true top, and the gap of 1.5 eV is HSE06's by our DFT code. These values leave out spin–orbit coupling, which narrows the ground state's gap by 0.04 eV.", "As the Fermi level rises through the gap, the defect's charge goes from +1 to 0, then −1. (+1/0) lies 0.17 eV above the valence-band top and 1.32 eV below the conduction-band bottom. (0/−1) lies 0.23 eV above the valence-band top and 1.26 eV below the conduction-band bottom.", "Counting from the valence-band top, the study from r²SCAN's energies, in the same gap, has (+1/−1) at 0.21 eV.", "At a charge of −1, it has 4 Rh at 2.42 to 2.50 Å and 6 Ti at 2.83 to 2.87 Å, where As had 4 Rh at 2.55 Å and 6 Ti at 2.93 to 2.96 Å. At a charge of 0, with one unpaired electron and 73% of the atoms' spin on four Ti, it has 3 Rh at 2.22 to 2.28 Å and 3 Ti at 2.53 to 2.60 Å, where As had 4 Rh at 2.55 Å and 6 Ti at 2.93 to 2.96 Å (of which 3 Ti are now 3.33 to 3.38 Å away and 1 Rh is now 3.30 Å away), and lies 0.6 Å off the site. At a charge of +1, it has 3 Rh at 2.17 to 2.25 Å and 3 Ti at 2.50 to 2.60 Å, where As had 4 Rh at 2.55 Å and 6 Ti at 2.93 to 2.96 Å (of which 3 Ti are now 3.40 to 3.50 Å away and 1 Rh is now 3.35 Å away), and lies 0.7 Å off the site.", "The charge 0 is stable by only 0.03 eV, which is within this method's error, so it may not be stable at all.", "The remaining notes are on the crystal's structure and ground state.", "Without spin–orbit coupling, a narrow gap in r²SCAN of a compound of Sb, Te, Hg or Tl can be too wide as well as too narrow."], "on_the_method": {"known_error": "Only two deep acceptors' levels were checked, which were 0.06 and 0.13 eV deeper than measured."}}, "run_times": {"this_property": ["Our DFT code, r²SCAN single point (24 atoms, 24 k-points): 48 s on 4 vCPUs (Intel Xeon).", "Our DFT code, HSE06 single point with band energies (24 atoms, 48 k-points, bands at 3 k-points): 10 min on 32 vCPUs (Intel Xeon).", "Our DFT code, r²SCAN single point with band energies (24 atoms, 48 k-points, bands at 4 k-points): 10 s on 16 vCPUs (AMD EPYC).", "Our DFT code, r²SCAN DFPT Γ-point phonons, permittivity and Born charges with their ground state (24 atoms, 60 k-points, further k-points of its own for the field's response): 14 min on 16 vCPUs (Intel Xeon).", "pydefect, finite-size charge corrections, 12 runs: 2 to 3 s each on 4 vCPUs, summing to 25 s.", "Its runs, timed or not, include those on the perfect crystal, and the semilocal search for the defect's structures."]}}